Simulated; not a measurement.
{"conductor": "TiN (rock salt)", "boundary": "Σ3 (112)[1-10] symmetric tilt boundary", "disorientation_deg": 60.0, "series": ["The resistance of grain boundaries in TiN (rock salt): symmetric tilt about [1-10]", "The resistance of grain boundaries in TiN (rock salt): symmetric tilt about [-111]", "The resistance of grain boundaries in TiN (rock salt): the misorientation of the (111) twin, on other planes through [1-10]", "The resistance of the Σ3 (112)[1-10] symmetric tilt boundary in cubic conductors"], "method": "Landauer transmission at zero bias between two semi-infinite perfect crystals, from plane-wave PAW DFT in our DFT code, in r²SCAN, PBEsol and LAK (the meta-GGA of Lebeda, Aschebrock and Kümmel), all on one structure. The junction's potential comes from a slab of 110 atoms, with about 15 Å or more of each crystal, k-points that span 57 Å or more, Fermi–Dirac occupations at 300 K and no search for lower electronic states. Each crystal's potential comes from a bulk run of its own. The plane waves fade out smoothly around 510 eV in r²SCAN, 480 eV in PBEsol and 570 eV in LAK. The conductance per area, G, is averaged over the electrons' energies at 300 K, with the atoms at rest, and is summed over 355 inequivalent k-points in r²SCAN, which the program refined. With G₁ and G₂ the perfect crystals' ballistic conductances, the specific resistance is 1/G − (1/G₁ + 1/G₂)/2, a formula that takes the arriving electrons' directions to be randomised. 1 fΩ m² is 10⁻¹⁵ Ω m². In r²SCAN, PBEsol and LAK we left out the program's second self-consistent run, at 300 K and on refined k-points.", "structure_found_by": "The clean boundary is flat, ordered and at 0 K. 555 trials on interatomic potentials, ranked by the learned potential PET-MAD, proposed its forms, at the crystal's own composition. r²SCAN relaxed the best in a periodic bicrystal, whose boundaries are about 13 Å apart, and this is the lowest that ended soundly, or the simplest that ties with it. It was then set between two perfect crystals at r²SCAN's lattice, which were held at the offset of that bicrystal's grains, and r²SCAN relaxed the 19 Å between them again, in a slab with about 7 Å or more of each.", "tests": "On 15 ordered grain boundaries in 11 conductors, 25 Å of each crystal in the slab changed the resistance by at most 0.5%. Relaxing a region about 10 Å thicker around each of those boundaries changed its resistance by at most 2%. As a second code, SIESTA with TBtrans repeated 200 of our smaller ordered boundaries in PBEsol, on the same structures and by the same formula. Of those, 95 had a guest, and 183 were drawn at random. It gave no result on 2 more. Our DFT code's whole resistance differed from SIESTA's by a median 1.3%, and by at most 20%.", "lab_check": "We found no usable measurement of the resistance of a boundary or fault in such a compound. On elemental metals' clean boundaries this method missed its lab check, as in earlier studies, since real polycrystals resisted up to several times as much.", "results": {"r²SCAN": {"specific_resistance_fOhm_m2": 1.27, "conductance_per_fOhm_m2": 0.4891, "perfect_crystal's_ballistic_conductance_per_fOhm_m2": 1.28, "percent_of_channels_reflected": 61.9, "program's_estimate_of_the_k_sum's_error_in_the_conductance_percent": 0.7}, "PBEsol": {"specific_resistance_fOhm_m2": 1.27, "conductance_per_fOhm_m2": 0.4884, "perfect_crystal's_ballistic_conductance_per_fOhm_m2": 1.28, "percent_of_channels_reflected": 61.9, "program's_estimate_of_the_k_sum's_error_in_the_conductance_percent": 0.7}, "LAK": {"specific_resistance_fOhm_m2": 1.28, "conductance_per_fOhm_m2": 0.487, "perfect_crystal's_ballistic_conductance_per_fOhm_m2": 1.29, "percent_of_channels_reflected": 62.1, "program's_estimate_of_the_k_sum's_error_in_the_conductance_percent": 0.6}}, "range_across_methods_as_percent_of_their_mean": 0.8, "resistivity_that_one_such_boundary_across_a_line_every_10_nm_would_add_uOhm_cm": {"r²SCAN": 12.7, "PBEsol": 12.7, "LAK": 12.8}, "copper_calculated_likewise": {"boundary": "Σ5 (210)[001] symmetric tilt boundary", "specific_resistance_fOhm_m2": {"r²SCAN": 0.142, "PBEsol": 0.14, "LAK": 0.146}, "this_boundary's_over_that": {"r²SCAN": 8.9, "PBEsol": 9.1, "LAK": 8.8}}, "the_boundary": {"about": "In r²SCAN, for the clean boundary in the periodic bicrystal. A bond joins unlike atoms within 2.64 Å. An atom is disturbed if its neighbours lie, as a root mean square, over a tenth of the shortest bond from their places in either grain.", "lattice_constants_A": [4.232, 4.232, 4.232], "energy_J_m2": 2.389, "excess_volume_A3_per_A2": 0.42, "repeat's_area_A2": 21.9, "the_boundary's_plane_is": "a mirror", "disturbed_atoms_per_nm2": 45.6, "net_bonds_missing_per_nm2": 9.1, "shortest_distances_A": {"bicrystal": {"N–N": 2.4, "N–Ti": 1.99, "Ti–Ti": 2.5}, "bulk": {"N–N": 2.99, "N–Ti": 2.12, "Ti–Ti": 2.99}}}, "its_electrons": {"method": "r²SCAN", "percent_reflected_at_0.15_eV_below_the_Fermi_level_at_it_and_0.15_eV_above": [63, 62, 60], "least_and_most_Bader_charge_e": {"between_the_crystals": {"N": [-1.85, -1.63], "Ti": [1.57, 1.9]}, "in_the_lower_crystal": {"N": -1.83, "Ti": 1.83}}}, "structure": {"repeat_in_the_plane_A": [[2.9926, 0.0, 0.0], [0.0, 7.3304, 0.0]], "lower_crystal": {"fills_the_heights_below_A": 4.098, "vectors_A": [[-2.9926, 0.0, 0.0], [0.0, -7.3304, 0.0], [1.4963, -2.4434, 0.8639]], "atoms_A": [["Ti", 2.244, 1.222, 6.257], ["N", 2.244, 2.443, 9.713]]}, "atoms_between_A": [["N", 2.244, 2.445, 4.528], ["Ti", 2.244, 6.105, 4.534], ["N", 0.748, 0.002, 5.393], ["Ti", 0.748, 3.666, 5.394], ["N", 2.244, 4.885, 6.255], ["Ti", 2.244, 1.231, 6.256], ["Ti", 0.748, 6.108, 7.116], ["N", 0.748, 2.433, 7.134], ["Ti", 2.244, 3.663, 7.96], ["N", 2.244, 0.001, 7.977], ["N", 0.748, 4.879, 8.829], ["Ti", 0.748, 1.197, 8.888], ["Ti", 2.244, 6.101, 9.686], ["N", 2.244, 2.423, 9.726], ["N", 0.748, 0.014, 10.579], ["Ti", 0.748, 3.654, 10.597], ["N", 2.244, 4.828, 11.474], ["Ti", 2.244, 1.197, 11.555], ["Ti", 0.748, 6.075, 12.128], ["N", 0.748, 2.445, 12.177], ["N", 2.244, 7.08, 13.378], ["Ti", 2.244, 3.463, 13.378], ["N", 0.748, 2.445, 14.579], ["Ti", 0.748, 6.075, 14.629], ["Ti", 2.244, 1.197, 15.202], ["N", 2.244, 4.828, 15.282], ["Ti", 0.748, 3.654, 16.16], ["N", 0.748, 0.014, 16.177], ["N", 2.244, 2.423, 17.031], ["Ti", 2.244, 6.101, 17.071], ["Ti", 0.748, 1.197, 17.868], ["N", 0.748, 4.879, 17.927], ["N", 2.244, 0.001, 18.779], ["Ti", 2.244, 3.663, 18.796], ["N", 0.748, 2.433, 19.623], ["Ti", 0.748, 6.108, 19.64], ["N", 2.244, 4.885, 20.502], ["Ti", 2.244, 1.231, 20.501], ["N", 0.748, 0.002, 21.364], ["Ti", 0.748, 3.667, 21.363], ["N", 2.244, 2.445, 22.229], ["Ti", 2.244, 6.105, 22.222]], "upper_crystal": {"fills_the_heights_above_A": 22.659, "vectors_A": [[2.9926, 0.0, 0.0], [0.0, 7.3304, 0.0], [-1.4963, 2.4434, 0.8639]], "atoms_A": [["Ti", 0.748, 6.109, 19.636], ["N", 0.748, 4.887, 23.091]]}}, "run_times": ["r²SCAN relaxation between two leads, in our DFT code (74 atoms): 69 s on 32 vCPUs (AMD EPYC).", "r²SCAN transmission in our DFT code (110 atoms): 249 s on 32 vCPUs (AMD EPYC).", "PBEsol transmission in our DFT code (110 atoms): 231 s on 32 vCPUs (AMD EPYC).", "LAK transmission in our DFT code (110 atoms): 721 s on 32 vCPUs (AMD EPYC 9755)."]}